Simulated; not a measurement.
{"material": "amorphous Al₅₆Si₃₀P₁₄ oxide", "nominal_atomic_percent": {"Al": 20.07, "O": 64.16, "P": 5.02, "Si": 10.75}, "how_its_cells_were_made": "The learned potential PET-MAD-S 1.6 cooled 6 melts of about 101 atoms (starting temperature 3900 to 4300 K) at 86 to 94 K/ps, with its pressure corrected to DFT's, to 45% of their starting temperature, and then to 300 K in a few ps. VASP, in r²SCAN+rVV10 without spin, then relaxed each glass's atoms and volume at 0 K. Springs kept the hot anions from pairing. So fast a quench leaves more disorder than a real glass has, and the composition may really crystallise or unmix.", "cell": "Number 2 of 6. One cell's values scatter about the glass's.", "atoms_in_the_cell": {"Al": 19, "O": 63, "P": 5, "Si": 11}, "structure": {"method": "A learned potential's quench, last relaxed in r²SCAN+rVV10 by our DFT code.", "cubic_cell_side_angstrom": 10.556, "positions_angstrom": {"Al": [[9.02, 6.99, 7.94], [2.55, 2.63, 8.61], [4.09, 4.34, 3.32], [2.53, 8.09, 4.54], [4.98, 8.44, 10.11], [3.69, 1.42, 2.7], [2.23, 7.57, 10.41], [9.1, 1.65, 6.51], [7.25, 5.47, 2.16], [4.53, 7.02, 2.27], [7.47, 8.29, 2.1], [7.41, 1.75, 9.52], [10.1, 9.5, 0.51], [6.54, 2.68, 3.3], [7.54, 4.25, 6.51], [9.94, 6.8, 0.64], [9.32, 3.81, 8.5], [2.98, 1.16, 6.31], [8.98, 3.58, 1.23]], "O": [[7.38, 0.32, 8.4], [4.78, 0.33, 1.96], [5.3, 5.46, 2.69], [8.02, 2.79, 7.42], [0.58, 8.23, 10.43], [9.05, 9.82, 9.75], [8.45, 5.27, 7.65], [7.29, 1.16, 3.33], [7.52, 5.24, 5.11], [2.93, 6.97, 3.15], [6.0, 10.16, 4.8], [3.19, 0.85, 8.19], [7.97, 9.39, 3.47], [6.05, 7.56, 9.11], [2.38, 10.55, 0.02], [3.9, 7.54, 0.71], [4.61, 1.95, 6.31], [4.93, 10.32, 9.95], [6.38, 9.11, 0.86], [5.55, 8.17, 3.11], [1.45, 7.24, 5.55], [3.77, 3.84, 8.96], [1.07, 3.1, 4.69], [7.01, 1.13, 0.57], [5.9, 2.48, 9.18], [6.65, 7.7, 5.44], [0.28, 0.96, 3.81], [0.37, 6.12, 3.5], [9.7, 0.36, 7.6], [1.65, 0.03, 6.0], [9.29, 7.17, 5.41], [2.51, 4.55, 2.7], [4.04, 8.48, 5.28], [1.75, 9.34, 3.61], [1.71, 4.84, 7.4], [1.44, 2.32, 9.89], [6.71, 6.67, 0.96], [9.02, 5.34, 1.26], [1.2, 6.34, 1.13], [7.79, 6.81, 3.19], [9.14, 8.25, 1.4], [2.21, 6.25, 9.26], [2.28, 1.82, 1.83], [3.02, 1.05, 4.32], [0.07, 4.85, 9.28], [8.55, 6.78, 9.68], [0.09, 0.53, 0.96], [8.72, 2.99, 10.05], [10.54, 4.96, 5.76], [6.27, 5.03, 9.53], [6.42, 3.07, 5.09], [9.23, 2.55, 4.87], [4.81, 2.78, 2.95], [2.21, 2.67, 6.83], [10.38, 2.94, 7.25], [8.5, 8.66, 7.62], [7.43, 3.7, 2.21], [0.21, 6.88, 7.88], [8.25, 0.34, 5.52], [4.14, 4.19, 5.12], [3.32, 8.69, 9.17], [5.68, 4.15, 7.1], [10.12, 3.01, 2.54]], "P": [[8.67, 10.03, 8.3], [1.05, 5.74, 8.46], [5.1, 3.29, 5.87], [10.43, 2.46, 3.93], [7.45, 10.55, 4.31]], "Si": [[1.6, 0.16, 4.4], [1.47, 1.25, 0.56], [7.82, 6.77, 4.82], [3.36, 10.3, 9.35], [5.34, 3.89, 8.84], [1.7, 5.92, 2.6], [5.84, 0.09, 0.8], [6.93, 6.49, 9.9], [5.51, 8.59, 4.69], [0.17, 6.41, 5.11], [0.95, 3.72, 6.33]]}}, "density": {"method": "The volume that VASP's r²SCAN+rVV10 gave after the learned potential's quench.", "known_error": "It was 4% from the measured density (root mean square) in 45 oxide glasses and dense films.", "g_per_cm3": 2.8}, "thermal_conductivity": {"method": "Calculated by the harmonic theory of Allen and Feldman, in r²SCAN+rVV10 without spin, by our plane-wave PAW DFT code. That relaxed the cell's atoms again at its volume, to 0.003 eV/Å, and found its force constants by perturbation theory, at 500 eV and Γ. They were interpolated to 4×4×4 wavevectors, with the long-ranged forces of the Born charges. A mode's diffusivity sums its couplings to the others by the heat flux, and we gave that sum's delta function a Gaussian's standard deviation of 1.6 meV, which is four spacings of the lower half of the modes. The modes have Bose–Einstein statistics, and the structure is frozen at every temperature. Anharmonicity, the long free paths of sound waves, any electrons' heat and a film's interfaces are left out.", "known_error": "It usually reads low, and it failed its check on films. For about 55 bulk oxide glasses at room temperature, it gave a median 0.8 of the measured value, and 0.65 to 1.1 for eight in ten. About a quarter of those were measured as diffusivities, which we multiplied by our own heat capacities. For 19 oxide and nitride films the median was 0.8 too, but that range was 0.5 to 1.6, and it predicted the changes between one laboratory's films no better than assuming none. In–Zn and In–Ga–Zn oxides read 0.45 to 0.75, and no oxide of Hf or Zr could be checked. Other temperatures are nearly unchecked, and the cold values can be much lower still, as Si₃N₄'s was at 100 K.", "at_300_k_w_per_m_k": 1.02, "along_x_y_and_z_at_300_k_w_per_m_k": [1.03, 1.1, 0.932], "by_temperature_w_per_m_k": {"100 K": 0.447, "150 K": 0.661, "200 K": 0.818, "250 K": 0.934, "300 K": 1.02, "400 K": 1.13, "500 K": 1.2, "600 K": 1.25}}, "dielectric_response": {"method": "Perturbation theory in r²SCAN+rVV10 by our DFT code, on a shifted 2×2×2 mesh, with the ions' part from the harmonic modes at Γ. One soft mode can dominate that part in a cell.", "known_error": "These weren't themselves checked against measurements. In 356 oxide cells both constants were a median 2% above those of a method in VASP, whose static constant erred by about 25% against measured oxides. That one was 1.6 to 1.8 times too high for five of nine films with much La or Zr, and only 0.4 to 0.6 of the four highest measured constants, those of Nb₂O₅, SrTa₂O₆, LaLuO₃ and a bismuth borate.", "electronic_dielectric_constant": 2.52, "static_dielectric_constant": 6.04, "mean_born_charges_e": {"Al": 2.81, "O": -1.67, "P": 3.46, "Si": 3.15}}, "run_times": ["r²SCAN+rVV10 relaxation, perturbation theory with a field and Allen–Feldman sums in our DFT code (98 atoms): 330 s on 16 vCPUs (AMD EPYC)."]}